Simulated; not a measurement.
{"formula": "Mg2PuOsO8", "space_group": "Cmmm", "property": "effective masses", "method": {"name": "r²SCAN without spin–orbit coupling or phonons, as the bare bands' conductivity masses, averaged over each edge's carriers at 300 K", "program": "The DFT code and BoltzTraP2 26.3.1"}, "notes": ["A carrier's mass is the harmonic mean over directions.", "The distance to the next band is the least at one k-point, among the states within 0.1 eV of the edge.", "The masses are averaged over magnetic domains.", "The moments are held in their order, which a real crystal may have lost at 300 K. Another order, even of nearly the same energy, can halve or double a heavy mass.", "In reality an actinide's 5f bands are much changed by spin–orbit coupling and by correlation, which are left out, so the figures for any edge that is made of them are only a rough guide.", "The remaining notes are on the crystal's structure and ground state.", "A partly filled 5f shell has several states in r²SCAN, and a calculation can end in one that is up to 0.1 eV per atom above the lowest, with another gap and another ranking of the magnetic orders.", "r²SCAN puts the filled 5f levels of plutonium too high and the empty ones too low, so the real gap may be much wider than r²SCAN's, as it was by 1.5 to 2 eV in our tests of three dioxides.", "r²SCAN can choose the wrong magnetic order, or give one to a crystal that really has none."], "caution": "Some of these results are doubtful; see the notes after them.", "structure": {"cell": {"a": 6.454, "b": 6.64, "c": 6.525}, "sites": [["Mg", "4k", 0, 0, 0.2616], ["Pu", "2b", 0.5, 0, 0], ["Os", "2c", 0.5, 0, 0.5], ["O", "4g", 0.1995, 0, 0], ["O", "4h", 0.2179, 0, 0.5], ["O", "8n", 0, 0.3069, 0.2839]], "relaxed_in": "r²SCAN", "starting_structure": "a calculated one from the Alexandria database"}, "values": {"electron_mass_mₑ": 2.8, "electron_masses_by_direction_mₑ": {"along b": 1.9, "along c": 3.2, "along a": 3.8}, "electron_density_of_states_mass_mₑ": 2.7, "effective_density_of_conduction_states_at_300_K_per_cm3": 1.1e+20, "distance_to_the_next_conduction_band_of_its_spin_eV": 0.27, "hole_mass_mₑ": 3.0, "hole_masses_by_direction_mₑ": {"along c": 1.3, "along b": 7.9, "along a": 8.5}, "hole_density_of_states_mass_mₑ": 4.3, "effective_density_of_valence_states_at_300_K_per_cm3": 2.2e+20, "distance_to_the_next_valence_band_of_its_spin_eV": 0.34}, "ground_state": {"method": "r²SCAN", "program": "dft", "energy_above_hull_meV_per_atom": 30, "magnetic_order": "antiferromagnetic"}, "notes_on_the_results": {"notes": ["The gap of these bands, 0.12 eV, is well under HSE06's, 1.27, but HSE06 can overstate the gaps of such compounds, so either may be the nearer.", "The real crystal may be a metal, without these band edges.", "The magnetic cell is twice as large as the crystal's primitive cell. That folds the bands, so the next band can be the same one, brought from another wavevector.", "The remaining notes are on the crystal's structure and ground state.", "The ground state's moments on plutonium are the spins alone, without the orbital moments that spin–orbit coupling brings. The real moments on plutonium, and their order, may be quite different, or they may vanish.", "In its magnetic order, a distortion shifts atoms by up to 0.01 Å, which is averaged out in the structure that is given.", "The ground state leaves out spin–orbit coupling, which is strong on Os, and can change or remove the moments, and with them the order and any gap.", "A further run with spin–orbit coupling ended with markedly other moments than the ground state's, which may or may not be the coupling's doing."], "on_the_method": {"known_error": "We have no test on magnets or on bands as narrow as its holes', whose masses depend strongly on the functional, and whose real carriers often hop as small polarons."}}, "run_times": {"this_property": ["r²SCAN single point with band energies, 5 runs (24 atoms, 320 k-points, spin-polarised): from 2.3 min (bands at 281 k-points) to 4.1 min (bands at 320 k-points) on 16 vCPUs (Intel Xeon), summing to 16 min.", "BoltzTraP2, band interpolation and Boltzmann transport (24 atoms, 10 bands, 542 irreducible k-points): 9 s on 4 vCPUs (AMD EPYC).", "Together these used 4.2 vCPU-hours."]}}